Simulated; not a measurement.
{"formula": "KRe2O4F7", "space_group": "P2/c", "property": "dielectric response", "method": {"name": "r²SCAN perturbation theory for the field, and r²SCAN+rVV10 finite displacements for the vibrations, at 0 K", "program": "dft", "known_error": "In our tests against measurements, in r²SCAN, electronic permittivities under 5, in transition metals' compounds, were typically 10% off (4 crystals), and static ones under 20 were 4% off (85, mostly measured at room temperature)."}, "notes": ["The indices and the reflectance, at normal incidence, hold well below the gap and above the vibrations, and the polarisability is by Clausius and Mossotti's relation. A single permittivity is a mean over directions, and the single index and the reflectance follow from the mean electronic permittivity. The principal indices are listed lowest first, and the birefringence is their spread.", "Tensors have x along a and y in the plane of a and b, and a Born tensor is that of the atom at its site's listed position, with a row for each direction of the field. An element's sites are numbered in the structure's order.", "The listed frequencies are harmonic, at Γ and transverse, with each degenerate set given once. Stability away from Γ wasn't calculated.", "The values leave out spin–orbit coupling.", "The remaining notes are on the crystal's structure and ground state.", "The gap of a halide in r²SCAN+rVV10 is typically 25 to 35% too narrow, by our tests."], "structure": {"cell": {"a": 5.413, "b": 4.932, "c": 14.883, "beta": 105.39}, "sites": [["K", "2e", 0, 0.1629, 0.25], ["Re", "4g", 0.3737, 0.2563, 0.6085], ["O", "4g", 0.2502, 0.3907, 0.5028], ["O", "4g", 0.3615, 0.0926, 0.9032], ["F", "2f", 0.5, 0.8989, 0.25], ["F", "4g", 0.1183, 0.3799, 0.6682], ["F", "4g", 0.1736, 0.0564, 0.0941], ["F", "4g", 0.4501, 0.4386, 0.3351]], "relaxed_in": "r²SCAN+rVV10", "starting_structure": "a measured one from the Crystallography Open Database"}, "values": {"static_permittivity": 5.15, "electronic_permittivity": 2.58, "ionic_permittivity": 2.57, "refractive_index": 1.61, "principal_refractive_indices": [1.588, 1.607, 1.62], "birefringence": 0.032, "reflectance_below_the_gap": 0.054, "electronic_polarisability_Å3_per_formula_unit": 15.8, "static_permittivity_tensor": [[5.15, 0, 0.37], [0, 5.03, 0], [0.37, 0, 5.28]], "electronic_permittivity_tensor": [[2.61, 0, -0.02], [0, 2.52, 0], [-0.02, 0, 2.6]], "born_charges_e": [{"site": "K", "mean": 1.37, "tensor": [[1.44, 0, 0.01], [0, 1.34, 0], [0.02, 0, 1.31]]}, {"site": "Re", "mean": 4.64, "tensor": [[4.52, 0.06, 0.02], [0.09, 4.74, 0.31], [0.04, -0.05, 4.67]]}, {"site": "O1", "mean": -0.84, "tensor": [[-0.42, 0.04, -0.21], [0.02, -0.67, 0.43], [-0.26, 0.55, -1.42]]}, {"site": "O2", "mean": -0.95, "tensor": [[-1.47, -0.58, -0.04], [-0.55, -0.89, 0.06], [0.11, 0.12, -0.48]]}, {"site": "F1", "mean": -1.32, "tensor": [[-0.53, 0, -0.23], [0, -0.75, 0], [-0.14, 0, -2.67]]}, {"site": "F2", "mean": -1.08, "tensor": [[-1.63, 0.35, 0.53], [0.41, -0.77, -0.23], [0.43, -0.19, -0.84]]}, {"site": "F3", "mean": -0.91, "tensor": [[-0.88, 0.63, 0.01], [0.62, -1.35, 0.11], [-0.04, 0.14, -0.49]]}, {"site": "F4", "mean": -0.89, "tensor": [[-0.57, -0.4, -0.2], [-0.48, -1.36, -0.49], [-0.21, -0.49, -0.76]]}], "infrared_active_frequencies_cm-1": [38, 47, 72, 89, 94, 108, 118, 124, 135, 144, 154, 167, 191, 192, 221, 240, 243, 255, 272, 285, 301, 307, 329, 345, 366, 367, 385, 397, 437, 546, 556, 637, 642, 660, 674, 997, 998, 1051, 1069], "permittivity_that_each_adds": [0.06, 0.03, 0.02, 0.0, 0.15, 0.31, 0.29, 0.1, 0.06, 0.0, 0.05, 0.0, 0.0, 0.12, 0.23, 0.07, 0.28, 0.06, 0.04, 0.11, 0.02, 0.04, 0.03, 0.0, 0.0, 0.0, 0.04, 0.0, 0.06, 0.1, 0.01, 0.05, 0.09, 0.04, 0.03, 0.03, 0.01, 0.03, 0.0], "other_optical_frequencies_cm-1": [36, 37, 45, 64, 72, 93, 98, 106, 110, 121, 129, 129, 139, 153, 176, 194, 205, 236, 240, 253, 273, 280, 285, 314, 320, 334, 348, 367, 367, 405, 409, 453, 557, 557, 645, 647, 671, 671, 998, 998, 1061, 1062], "highest_polar_longitudinal_frequency_cm-1": 1070}, "ground_state": {"method": "r²SCAN+rVV10", "program": "dft", "energy_above_hull_meV_per_atom": 0, "magnetic_order": "none"}, "notes_on_the_results": {"notes": ["Light that passes straight through the layers has indices of 1.588 and 1.615, which differ by 0.026.", "For a field straight across the layers the static permittivity is 5.28. Of the 2.57 that the ions add to the mean permittivity, 0.31 comes from the vibration at 108 cm⁻¹ (kinetic energy 74% K and 15% F), 0.29 from that at 118 cm⁻¹ (86% K) and 0.28 from that at 243 cm⁻¹ (55% F, 26% O and 17% Re). The lowest vibration that adds 0.1 or more is at 94 cm⁻¹ (58% F, 26% K and 10% O), and adds 0.15. The polar vibrations' mean frequency, weighted by what each adds and taken over inverse squares, is 158 cm⁻¹. That leaves out those under 72 cm⁻¹, which together add only 0.09.", "The lowest optical vibration's kinetic energy is 56% Re and 32% F, and the highest one's 93% O.", "The structure's symmetry forbids piezoelectricity.", "The remaining notes are on the crystal's structure and ground state.", "Its volume ends 8% smaller than in the measured structure from which it began. The calculation leaves out thermal and zero-point expansion."]}, "run_times": {"this_property": ["r²SCAN+rVV10 finite-difference Γ-point phonons with their ground state (28 atoms, 32 k-points): 2.3 min on 16 vCPUs (AMD EPYC).", "r²SCAN DFPT permittivity and Born charges with their ground state (28 atoms, 32 k-points, further k-points of its own for the field's response): 24 s on 16 vCPUs (AMD EPYC).", "Together these used 43 vCPU-minutes."]}}